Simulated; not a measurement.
{"formula": "BaNiSn3", "space_group": "I4mm", "property": "surface energy and work function", "of": {"face": "(1 0 1)", "terminations": ["half a plane of Ba, with Sn at 1.11 Å and Ni at 1.51 Å beneath it as cut", "half a plane of Ba, with Sn at 1.10 Å and Sn at 1.89 Å beneath it as cut"]}, "method": {"name": "r²SCAN on a slab", "program": "dft", "known_error": "In our r²SCAN tests, work functions were 0.2 eV too low on average and up to 0.7 (37 faces of 16 crystals), and five elements' mean surface energies within 21% of measurement; compounds' are untested."}, "notes": ["The slab has no spin, so any moment that Ni would take up at the face is left out.", "The surface stress is rough: in our test on one face of a metal, it went from 0.8 to 1.9 N/m with the mesh and the thickness.", "The cut leaves half of one plane on each side, and a face that ends in a whole plane can have very different values.", "The cut breaks 20.7 Ba–Sn (3.51 to 3.67 Å), 8.6 Ba–Ni (3.75 to 3.83 Å), 3.5 Ni–Sn (2.61 Å) and 3.5 Sn–Sn (3.10 Å) bonds per nm², for the two new faces together.", "The slab's two sides differ, so its energy and stress are their means, and any pair of numbers is in the order of the terminations.", "The slab is bare and stoichiometric. A learned potential (PET-OMat) chose its cut and starting positions, from which r²SCAN relaxed it, with its middle held. A reconstruction may have been missed, and no other thickness was tried.", "The values leave out spin–orbit coupling."], "structure": {"cell": {"a": 4.833, "c": 10.971}, "sites": [["Ba", "2a", 0, 0, 0], ["Ni", "2a", 0, 0, 0.3417], ["Sn", "2a", 0, 0, 0.5739], ["Sn", "4b", 0, 0.5, 0.2512]], "relaxed_in": "r²SCAN", "starting_structure": "a calculated one from the Materials Project", "slab": {"atoms": 40, "thickness_A": 17.7, "surface_cell": {"a": 6.46, "b": 9.41, "gamma": 107.6}}}, "values": {"mean_surface_energy_J_per_m2": 0.72, "work_function_eV": [2.67, 2.67], "mean_tensile_surface_stress_averaged_over_directions_N_per_m": 1.4, "outer_atoms_move_out_from_slab_middle_A": [{"Ba": -0.1}, {"Ba": -0.19}]}, "ground_state": {"method": "r²SCAN", "program": "dft", "energy_above_hull_meV_per_atom": 10, "magnetic_order": "none"}, "notes_on_the_results": {"notes": ["Another cut of this face gives 0.8 J/m², as the mean of its two sides."]}, "run_times": {"this_property": ["The learned potential PET-OMat, first guess at the structure, which DFT may not use (5 atoms): 9 s on 4 vCPUs (AMD EPYC).", "The learned potential PET-OMat, screening and relaxations of candidate slabs, 4 runs (at most 112 atoms): from 19 s (1 face) to 2.8 min (12 faces) on 16 vCPUs, summing to 4.4 min.", "r²SCAN relaxation in a fixed cell, 5 runs (cell with vacuum): from 16 s (15 atoms, 64 k-points, 5 steps) to 2.2 min (40 atoms, 24 k-points, 5 steps) on 16 vCPUs (AMD EPYC), summing to 5.4 min.", "r²SCAN single point, 8 runs: from 20 s (15 atoms, 144 k-points, cell with vacuum) to 2.3 min (40 atoms, 54 k-points, cell with vacuum) on 16 vCPUs (AMD EPYC), summing to 7.6 min.", "r²SCAN single point, 2 runs (5 atoms): 32 s (12×12×12 k-mesh) and 99 s (2,160 k-points) on 4 vCPUs (AMD EPYC).", "Together these used 4.8 vCPU-hours.", "These runs were for 5 cuts of its faces together."]}}